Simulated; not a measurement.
{"formula": "CaGe4O9", "space_group": "C2", "property": "point defect", "of": {"defect": "interstitial O"}, "method": {"name": "r²SCAN supercell at one k-point, searched from several starting structures in PBEsol, corrected for its size, and set against HSE06's band edges", "program": "VASP 6.6.1, with our DFT code for the band edges and the permittivity, and pydefect 0.10.1 for the correction", "known_error": "This sort of defect wasn't checked systematically, but donors' levels deeper than 0.1 eV were 0.4 eV from measured ones on average, and anion vacancies' 0.6 eV; formation energies were 0.5 eV off for Schottky and Frenkel pairs, nearly all in halides, and a like calculation of neutral oxygen vacancies was 0.8 eV off."}, "notes": ["Charges from +2 to −2 were calculated, in a supercell of 70 atoms whose images lie 10.1 Å apart. There, at one mean-value k-point, away from Γ, VASP relaxed 17 defect structures with PBEsol, and then, with r²SCAN, the best at each charge that the defect held. A relaxation stops, often at its first step in the second functional, once it is predicted to gain under 4 meV more in the first or 8 meV in the second, and that gain is counted. One that runs out of steps may have up to 50 meV left. The size correction (after Kumagai and Oba) uses a static permittivity of 11.2 to 12.0 by axis.", "The remaining notes are on the crystal's structure and ground state.", "The gap in r²SCAN is typically 20 to 30% too narrow, by our tests."], "caution": "Some of these results are doubtful; see the notes after them.", "structure": {"cell": {"a": 7.208, "b": 11.119, "c": 4.715, "beta": 116.13}, "sites": [["Ca", "2a", 0, 0, 0], ["Ge", "2a", 0, 0.6865, 0], ["Ge", "2b", 0, 0.5105, 0.5], ["Ge", "4c", 0.2249, 0.286, 0.3173], ["O", "2a", 0, 0.2295, 0], ["O", "4c", 0.1051, 0.8168, 0.8467], ["O", "4c", 0.1441, 0.5718, 0.8755], ["O", "4c", 0.2017, 0.4211, 0.4918], ["O", "4c", 0.2218, 0.6731, 0.4023]], "relaxed_in": "r²SCAN", "starting_structure": "a calculated one from the Open Quantum Materials Database"}, "values": {"host_band_gap_eV": 5.17, "stable_charges": [2, 1, 0, -2], "transition_levels": [{"charges": "+2/+1", "above_valence_band_eV": 0.35, "below_conduction_band_eV": 4.82}, {"charges": "+1/0", "above_valence_band_eV": 2.11, "below_conduction_band_eV": 3.05}, {"charges": "0/-2", "above_valence_band_eV": 2.56, "below_conduction_band_eV": 2.61}], "formation_energy_with_fermi_level_at_valence_band_top_eV": {"+2": 0.26, "+1": 0.61, "0": 2.72, "-1": 5.68, "-2": 7.83}, "formation_energy_with_fermi_level_in_mid_gap_eV": 2.67, "growth_for_these_energies": {"favours_the_defect": "most", "chemical_potentials_from_elements_at_0_K_eV": {"O": -1.1}, "in_equilibrium_with": ["the phases into which the crystal would decompose, in its place", "O₂ gas at 1000 K and 1 bar"]}, "opposite_growth": {"chemical_potentials_from_elements_at_0_K_eV": {"O": -2.73}, "in_equilibrium_with": ["the phases into which the crystal would decompose, in its place", "elemental Ge", "solid GeO₂ from the Materials Project"], "adds_to_formation_energy_eV": 1.63}, "unpaired_electrons": {"+2": 0, "+1": 1, "0": 0, "-2": 0}, "capture_of_a_carrier": {"charge_before": -1, "captures": "hole", "zero_phonon_line_eV": 2.96, "relaxation_energy_eV": 2.45, "mean_phonon_energy_meV": null, "huang_rhys_factor": null, "classical_barrier_to_nonradiative_capture_eV": null, "emission_peak_if_radiative_eV": null, "emission_width_at_300_K_eV": null}}, "ground_state": {"method": "r²SCAN", "program": "our DFT code", "energy_above_hull_meV_per_atom": 27, "magnetic_order": "none"}, "notes_on_the_results": {"notes": ["Aligned by the mean electrostatic potential, HSE06's valence-band top lies 0.84 eV below r²SCAN's, and its conduction-band bottom 0.33 eV above r²SCAN's, whose gap is 4.00 eV with the supercell's settings. Unless it is said below, a deep level stays put while those edges move, so its depth changes by that edge's shift.", "The level (0/−2) takes more than one electron at once (negative U), and there the charge −1 lies 0.40 eV higher.", "At a charge of −2, it has 3 Ge at 1.82 to 2.00 Å. At a charge of 0, it has 1 O at 1.46 Å. At a charge of +1, with one unpaired electron and 63% of the atoms' spin on one O, it has 1 O at 1.35 Å. At a charge of +2, it has 2 O at 1.46 Å, and 2 O atoms have moved 0.7 to 0.8 Å towards it.", "These energies put the crystal 27 meV per atom above its competing phases of other formulas, which is within the functional's error, so it is taken as level with them, which narrows the chemical potentials' range or fixes them. From its element at 0 K, whatever else that would form, it costs 1.10 eV less.", "At a charge of −1 the defect can capture a hole from the valence-band top, which frees 2.96 eV. The atoms then rearrange, by 15.1 amu^½ Å in mass-weighted distance, and give 2.45 eV to phonons, so the emission peaks at 0.51 eV. Of that relaxation, 0.34 eV is the correction for the cell's size, mostly for the ions' polarisation beyond it. The motion and its forces are only those within the cell. An atom moves by 1.5 Å or more, so that distance is too long if a like site lies nearer. By the forces that set off that motion, the phonons' mean energy is 12 meV, and so the Huang–Rhys factor is 197. That makes the band 0.41 eV wide at half its height in the cold, and 0.85 eV at 300 K. The two states' parabolas cross 0.03 eV up, which is the classical barrier to capture without light. Any error in HSE06's gap passes into these energies. This capture is at the level (0/−1), 2.96 eV above the valence-band top and 2.21 eV below the conduction-band bottom. That isn't among the levels above, since the state at a charge of −1 misses being stable by 0.40 eV where it comes nearest. In that state, with one unpaired electron and 78% of the atoms' spin on two O, it has 2 Ge at 1.85 to 1.97 Å and 1 O at 2.14 Å. One pair of parabolas doesn't describe so long a move, so the phonons' energy, the Huang–Rhys factor and the barrier can't be trusted. By these energies so much of what the capture frees goes to phonons that it would hardly give light, so its peak and width are only for information. The hole is taken from its band's edge, though by this method it first traps itself in this crystal, by 1.00 eV, which would lower the zero-phonon line by as much. In our tests in GaN, this method's emission peaks were 0.15 to 0.9 eV too low.", "O₂ is taken as no richer than at 1000 K and 1 bar, and all else is at 0 K. With the Fermi level less than 1.25 eV below the conduction-band bottom its energy is below zero, so it would form until it had pushed the Fermi level back.", "The level (+2/+1) lies inside r²SCAN's own valence band, and would leave the gap if it moved with that edge to HSE06's. By this method, the last hole at a charge of +2 is bound hardly more deeply, if at all, than one that traps itself in the perfect crystal, which gains 1.00 eV with its self-interaction avoided. So it may belong or pass to the host, and that charge may not be stable. Each charge's spin was chosen at a k-point that splits degenerate levels, and in PBEsol unless another came close there, so a higher one may be the true one. Only its likeliest places were calculated, so a lower one may have been missed. Only the nearest neighbours are listed, so longer bonds may be left out. HSE06 often makes so wide a gap too narrow, by a few tenths of an eV or, in the widest, by over 2 eV, so levels may lie further from one edge or both than is given, and one just inside the true gap may be missed. The edges' error also passes into the formation energies of charged states, and of those with a shallow or localised carrier."]}, "run_times": {"this_property": ["Our DFT code, r²SCAN single point (14 atoms, 60 k-points): 13 s on 4 vCPUs (AMD EPYC).", "Our DFT code, HSE06 single point with band energies (14 atoms, 36 k-points, bands at 3 k-points): 48 s on 16 vCPUs (AMD EPYC).", "Our DFT code, r²SCAN single point with band energies (14 atoms, 105 k-points, bands at 4 k-points): 20 s on 4 vCPUs (AMD EPYC).", "Our DFT code, r²SCAN DFPT Γ-point phonons, permittivity and Born charges with their ground state (14 atoms, 60 k-points, further k-points of its own for the field's response): 36 s on 16 vCPUs (AMD EPYC).", "pydefect, finite-size charge corrections, 17 runs: 2 to 3 s each on 4 vCPUs (AMD EPYC), summing to 37 s.", "Its runs, timed or not, include those on the perfect crystal, and any on an element, but not those behind its hull of competing phases."]}}